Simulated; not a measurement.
{"reaction": "[Zn(OH)2]2 → 2 Zn(OH)2", "what": "Splitting the dimer of dihydroxozinc, in the gas", "ligands": {"OH": "hydroxo"}, "about": "Each species is calculated as one uncharged molecule in vacuum, in its lowest form found, whatever its form in a real solid, liquid or vapour. Molecules are chosen to fill series, and some have never been made.", "series": ["Splitting the dimer of M(OH)2, in the gas", "Splitting the dimer of Zn(OH)Z, in the gas", "Splitting the dimer of ZnZ2, in the gas"], "method": {"program": "The DFT code, in Gaussian basis sets, with all electrons and scalar relativity (X2C).", "structures": "Shapes, conformers and spins were searched with the learned potential OrbMol-v2. The lowest few of each spin were then relaxed in PBE0-D3(BJ), which also gave the harmonic vibrations. That used x2c-TZVPPall on C and H, and the energies' basis on other atoms.", "energies": "Single points on those structures, each with a search for lower electronic states, in x2c-TZVPPall (quadruple zeta from K on) with added diffuse functions, and with no counterpoise correction. Open shells are unrestricted, and so is a singlet where that lowers it. Each species has the spin that is lowest in ωB97M-V, which is the main method. ωB97M(2) is a double hybrid.", "CCSD(T)": "On restricted Hartree–Fock orbitals, in x2c-TZVPPall, plus MP2's change on going to x2c-QZVPPall with added diffuse functions. Hf to Hg instead have cc-pwCVTZ-PP and cc-pwCVQZ-PP, with core potentials. The valence is correlated, with any shells just under it, and the rest is frozen. It isn't extrapolated to a complete basis.", "thermal_terms": "An ideal gas at 1 bar, of rigid rotors with PBE0-D3(BJ)'s unscaled harmonic vibrations. The entropy of modes under about 100 cm⁻¹ is damped by Grimme's formula. Only one conformer counts, so entropies and free energies of floppy molecules are rough. All the methods share these terms, and the spin–orbit shift.", "charges_and_bond_orders": "Intrinsic charges and spin populations come from the DFT code's own form of intrinsic atomic orbitals, and bond orders are Wiberg–Mayer indices in similar orbitals.", "spin_orbit_coupling": "Only degenerate radicals' first-order lowering is counted, from their PBE0 orbitals, or for a free atom from the DFT code's built-in PBE atom."}, "check_against_measurements": "This reaction counts as unchecked, as the check had too few cases like it. On 20 measured enthalpies of splitting dimers (halides of Li, Na, K, Al, Ga, In, Sn and Fe, and Al2Me6), ωB97M-V is off by a mean of 5 kJ/mol (3.1%), and passes the marks that were set beforehand.", "check_of_the_search": "Of 139 random reactions that were searched again, with 2.5 times the effort and other random starts, 0 of 263 species and 2 of 32 saddles came out over 4 kJ/mol lower. The largest fall in a barrier was 41 kJ/mol (13%). The reaction enthalpies moved by a mean of 0.1 kJ/mol (0.04%). That leaves out 1 whose repeat hadn't ended.", "products_less_reactants": {"enthalpy_at_298_K_kJ_per_mol": {"ωB97M-V": 150.2, "PBE0-D3(BJ)": 143.5, "r²SCAN-D4": 144.7, "ωB97M(2)": 150.1, "CCSD(T)": 167.9}, "agreement": "The 5 values agree on its sign. They span 24 kJ/mol, or 16% of ωB97M-V's.", "its_parts_kJ_per_mol": {"ωB97M-V electronic energy": 156.0, "spin–orbit shift": 0.0, "PBE0-D3(BJ) zero-point energy": -6.2, "heating to 298 K": 0.5}, "PBE0-D3(BJ)_entropy_at_298_K_J_per_mol_K": 162, "ωB97M-V_Gibbs_energy_at_1_bar_kJ_per_mol": {"298 K": 102, "500 K": 68, "700 K": 34}, "D3(BJ)_dispersion's_part_of_PBE0's_value_kJ_per_mol": 7.9}, "ceilings_on_the_rate": {"method": "A rough ceiling, as no path was searched: the equilibrium constant, times the rate at which the two products would rejoin if every collision of hard spheres 5 Å across did so, and at most kT/h. A barrier to rejoining, a change of spin or the need to line up makes the real rate lower, perhaps by powers of ten. It's the forward rate alone, in the high-pressure limit, so a small molecule at a reactor's pressure can be far slower, and a surface far faster. The rates aren't checked against measurements, and an error of 10 kJ/mol changes one 8-fold at 300 °C. The methods share their entropies, whose error can be tenfold too, and isn't in the spread.", "200 °C": {"log10_of_the_rate_per_s": {"ωB97M-V": 1.5, "PBE0-D3(BJ)": 2.2, "r²SCAN-D4": 2.1, "ωB97M(2)": 1.5, "CCSD(T)": -0.5}, "spread_across_methods_in_powers_of_ten": 2.7, "in_ωB97M-V": {"set_by": "the products' parting", "ΔH_kJ_per_mol": 148, "log10_of_the_prefactor_of_exp(−ΔH/RT)_per_s": 17.7}}, "300 °C": {"log10_of_the_rate_per_s": {"ωB97M-V": 4.3, "PBE0-D3(BJ)": 5.0, "r²SCAN-D4": 4.9, "ωB97M(2)": 4.4, "CCSD(T)": 2.7}, "spread_across_methods_in_powers_of_ten": 2.2, "in_ωB97M-V": {"set_by": "the products' parting", "ΔH_kJ_per_mol": 146, "log10_of_the_prefactor_of_exp(−ΔH/RT)_per_s": 17.6}}, "400 °C": {"log10_of_the_rate_per_s": {"ωB97M-V": 6.4, "PBE0-D3(BJ)": 6.9, "r²SCAN-D4": 6.8, "ωB97M(2)": 6.4, "CCSD(T)": 5.0}, "spread_across_methods_in_powers_of_ten": 1.9, "in_ωB97M-V": {"set_by": "the products' parting", "ΔH_kJ_per_mol": 144, "log10_of_the_prefactor_of_exp(−ΔH/RT)_per_s": 17.6}}}, "species": [{"species": "[Zn(OH)2]2", "name": "dihydroxozinc dimer", "formula": "H4O4Zn2", "spin": "singlet", "starts_relaxed": {"by the learned potential": 56, "by DFT, until clearly higher": 1}, "in_PBE0-D3(BJ)": {"bonds_to_the_centre": [{"ligand": "OH", "count": 2, "binds": "bridging", "distances_Å": {"Zn–O": [1.92, 1.934]}, "sum_of_those_bonds'_orders": 0.48, "ligand's_intrinsic_charge_e": -0.75}, {"ligand": "OH", "count": 2, "distances_Å": {"Zn–O": 1.785}, "bond_order": 0.5, "relaxed_force_constant_N_per_m": 335, "ligand's_intrinsic_charge_e": -0.73}], "angles_degrees": {"O–Zn–O": [80, 134, 146]}, "distance_between_the_centres_Å": 2.942, "bond_order_between_the_centres": 0.0, "centre's_charge_e": {"intrinsic": 1.48, "Bader": 1.3}, "dipole_moment_D": 0.17, "highest_filled_level_eV": -7.89, "orbital_gap_eV": 6.5, "zero_point_energy_kJ_per_mol": 142.0, "entropy_at_298_K_J_per_mol_K": 420, "strongest_harmonic_infrared_bands_[cm⁻¹,km/mol]": [[282, 143], [664, 205], [799, 200], [830, 129], [3977, 154]], "atoms_Å": "Zn 0.000 0.000 0.000; O -1.133 0.884 1.295; H -1.366 0.606 2.176; O 1.075 -1.423 0.074; H 1.525 -1.618 -0.747; Zn -1.956 2.192 0.155; O -0.714 1.403 -1.099; H -0.651 1.532 -2.042; O -3.172 3.493 0.029; H -3.641 3.669 0.844"}}, {"species": "Zn(OH)2", "name": "dihydroxozinc", "formula": "H2O2Zn", "spin": "singlet", "starts_relaxed": {"by the learned potential": 32, "by DFT, until clearly higher": 3}, "in_PBE0-D3(BJ)": {"bonds_to_the_centre": [{"ligand": "OH", "count": 2, "distances_Å": {"Zn–O": 1.754}, "bond_order": 0.51, "relaxed_force_constant_N_per_m": 377, "ligand's_intrinsic_charge_e": -0.71}], "angles_degrees": {"O–Zn–O": [175]}, "centre's_charge_e": {"intrinsic": 1.43, "Bader": 1.22}, "dipole_moment_D": 1.75, "highest_filled_level_eV": -8.49, "orbital_gap_eV": 7.27, "zero_point_energy_kJ_per_mol": 67.9, "entropy_at_298_K_J_per_mol_K": 291, "strongest_harmonic_infrared_bands_[cm⁻¹,km/mol]": [[143, 111], [175, 13], [770, 201], [810, 59], [3922, 114]], "atoms_Å": "Zn 0.000 0.000 0.000; O 0.175 -0.076 -1.744; H 0.634 0.669 -2.132; O -0.124 -0.075 1.748; H -0.947 0.261 2.105"}}], "notes_on_the_results": {"remarks": ["The dimer is bridged by 2 OH."]}, "run_times": ["search over shapes, conformers and spins, with the learned potential OrbMol-v2, 2 runs (5 to 10 atoms): 25 to 103 s each on 4 vCPUs (AMD EPYC, Intel Xeon).", "PBE0-D3(BJ) relaxations and vibrations, in the DFT code, 2 runs (5 to 10 atoms): 146 to 236 s each on 4 vCPUs (AMD EPYC).", "single points in four functionals, with PBE0's charges and bond orders, in the DFT code, 2 runs (5 to 10 atoms): 46 to 148 s each on 4 vCPUs (AMD EPYC).", "CCSD(T) in a triple-zeta basis, and MP2 in a quadruple-zeta one, in the DFT code (10 atoms): 187 s on 16 vCPUs (AMD EPYC).", "CCSD(T) in a triple-zeta basis, and MP2 in a quadruple-zeta one, in the DFT code (5 atoms): 17 s on 8 vCPUs (AMD EPYC)."]}